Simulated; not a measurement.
{"formula": "MnFeIrAl", "space_group": "F-43m", "property": "optical response and colour of a metal", "method": {"name": "r²SCAN", "program": "dft", "known_error": "In our tests on 21 metals, its reflectance near 633 nm missed the measured one by 4 percentage points in the median, but by 19 to 28 in copper, TiN and AuAl₂, and in an earlier test by 38 in VN."}, "notes": ["The spectrum is that of independent particles, without local fields or spin–orbit coupling. The free electrons' damping isn't calculated, but taken as 0.1 eV. The transitions between bands are smeared by 0.1 eV, and their lifetimes, which would smooth peaks and dips, are left out.", "A reflectance is a flat surface's at normal incidence, and the colour is that of its mirror reflection in daylight. They and ε are means over polarisations. The film is free-standing and has that mean ε, and the sunlight is AM1.5G. The sphere is far smaller than the wavelength, and a value for a range is a mean over photon energy. The dip is the lowest clear local minimum from 390 to 750 nm, and its place is only rough.", "These are the figures of the magnetic order that is given, and can change much with that order. The plasma energy and colour can be far off if the moments are false. Its magnetic order, with its orbitals, has less symmetry than the structure, and so adds to any difference between polarisations. Domains, or warmth, would average that part out.", "The lowest plasmon is taken as the first energy at which ε₁ rises through zero with an ε₂ under 2, or under 5 if that zero is sharp. The strongest peak of energy loss can lie far higher. Over 8 eV ε₁ often grazes zero, so the plasmon can be many eV wide, and another zero could have counted. Its energy hasn't been tested against measurement.", "The remaining notes are on the crystal's structure and ground state.", "r²SCAN puts the magnetic metals Cr, Fe and Co too low in energy beside many of their compounds, so one that has been made can seem unstable, most of all where that element is among its competing phases.", "r²SCAN can give a metal moments that are too large, or that the real one lacks, and can choose the wrong order."], "caution": "The crystal's structure or ground state is in some doubt; see the notes after the results.", "structure": {"cell": {"a": 5.95}, "sites": [["Mn", "4a", 0, 0, 0], ["Fe", "4c", 0.25, 0.25, 0.25], ["Ir", "4d", 0.75, 0.75, 0.75], ["Al", "4b", 0.5, 0.5, 0.5]], "relaxed_in": "r²SCAN", "starting_structure": "a calculated one from the Open Quantum Materials Database"}, "values": {"unscreened_plasma_energy_of_free_electrons_eV": 3.52, "polarisation_of_plasmon_and_onset": "in the direction in which the crystal conducts best", "lowest_plasmon_eV": 19.91, "interband_onset_eV": null, "reflectance_percent": {"450 nm": 54, "550 nm": 50, "633 nm": 51, "650 nm": 51}, "permittivity_at_633_nm": {"ε1": 7.3, "ε2": 23}, "dip_in_reflectance": {"wavelength_nm": 510, "reflectance_percent": 49}, "interband_ε2": {"0.5 eV": 51, "0.75 eV": 41, "1 eV": 28, "1.25 eV": 21, "1.5 eV": 20, "2 eV": 23, "3 eV": 20, "5 eV": 7.7}, "colour_CIELAB": {"L*": 76, "a*": 3, "b*": -3, "C*": 4}, "sunlight_absorbed_by_an_opaque_piece_percent": 45, "daylight_through_a_10_nm_film_percent": 21, "width_of_hyperbolic_range_eV": null, "absorption_of_a_small_sphere_in_water_um2_per_um3": {"400 to 700 nm": 11, "700 to 1350 nm": 5.3}, "mean_interband_ε2_from_800_to_2500_nm": 31}, "ground_state": {"method": "r²SCAN", "program": "dft", "energy_above_hull_meV_per_atom": 87, "magnetic_order": "antiferromagnetic"}, "notes_on_the_results": {"notes": ["The free electrons' plasma energy is 3.52 eV (4.2 at 35° from b, 4.2 at 44° from c and 1.2 at 55° from c). The plasmon is given for light polarised in the direction in which the crystal conducts best. That polarisation's ε₁ first rises through zero at 1.49 eV, but with an ε₂ of 18 that is too damped to count as a plasmon. The lowest zero that is sharp, or has little loss, is the plasmon at 19.91 eV.", "For light polarised in the direction in which the crystal conducts best, the ε₂ of the transitions between bands is already over 1 at 0.3 eV, the lowest energy that is looked at, so no onset is given. A clear window, in which it stays under 1 just above the plasmon, is looked for only where the plasmon lies under 5 eV.", "At 633 nm, depending on the polarisation, the reflectance runs from 48 to 58%, a contrast of 10 points.", "The absorption of a small sphere of it in water has no strong, clear peak between 0.5 and 5 eV, but rises to 65 μm² per μm³ by 5 eV. The sphere's plasmon needs ε₁ near −3.5 and a small ε₂.", "From 0.3 eV, the lowest energy that is looked at, to 1.49 eV, ε₁ is negative for one polarisation and positive for another, and that is the widest of several such stretches. But to count as hyperbolic it has to be larger in size than ε₂ in both, and no such range is 0.05 eV wide. Within that stretch it comes nearest at 0.30 eV, where ε is −113 + 121i at 45° from b and 44 + 39i at 55° from c.", "The order of its spins splits polarisations that the structure makes alike, so its contrast between polarisations and any hyperbolic range may owe something to that order, and aren't given as values.", "The remaining notes are on the crystal's structure and ground state.", "In its magnetic order, a distortion strains the crystal by up to 1.1% and shifts atoms by up to 0.04 Å, which is averaged out in the structure that is given."]}, "run_times": {"this_property": ["r²SCAN single point with independent-particle optics (8 atoms, 864 k-points, 116 bands, k·p interpolation between the k-points, spin-polarised): 9.5 min on 4 vCPUs (Intel Xeon)."]}}